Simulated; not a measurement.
{"formula": "C13H15CuN3O5", "space_group": "Pc", "property": "effective masses", "method": {"name": "r²SCAN+rVV10 without spin–orbit coupling or phonons, as the bare bands' conductivity masses, averaged over each edge's carriers at 300 K", "program": "The DFT code and BoltzTraP2 26.3.1"}, "notes": ["A carrier's mass is the harmonic mean over directions.", "The distance to the next band is the least at one k-point, among the states within 0.1 eV of the edge.", "The moments are held in their order, which a real crystal may have lost at 300 K. Another order, even of nearly the same energy, can halve or double a heavy mass.", "Values are capped at 50 mₑ. A heavier mass is only rough, and the interpolation's noise can make it far too light.", "Coordinates of k are in the reciprocal axes of the conventional cell.", "The remaining notes are on the crystal's structure and ground state.", "r²SCAN binds monovalent Cu in oxides too weakly against divalent Cu and the metal, by about 0.1 eV for each Cu atom in our test against measurement. So it makes Cu₂O unstable against CuO and Cu, though the real one is stable.", "Without a U, the gap in r²SCAN+rVV10 of a compound with moments on an open d shell can be several times too narrow.", "r²SCAN+rVV10 can choose the wrong magnetic order, or give one to a crystal that really has none."], "caution": "Some of these results are doubtful; see the notes after them.", "values": {"electron_mass_mₑ": "over 50", "electron_masses_by_direction_mₑ": {"at 3° from [101]": 25, "at 7° from [10−1]": "over 50", "along b": "over 50"}, "electron_density_of_states_mass_mₑ": 15, "effective_density_of_conduction_states_at_300_K_per_cm3": 1.5e+21, "conduction_bottom_at": "zone-boundary point k = (0.5, 0, 0)", "distance_to_the_next_conduction_band_of_its_spin_eV": 0.56, "hole_mass_mₑ": "over 50", "hole_masses_by_direction_mₑ": {"at 22° from the normal to the bc plane": 29, "at 13° from [10−1]": "over 50", "along b": "over 50"}, "hole_density_of_states_mass_mₑ": 13, "effective_density_of_valence_states_at_300_K_per_cm3": 1.2e+21, "valence_top_at": "zone-boundary point k = (0, 0.5, 0)", "distance_to_the_next_valence_band_of_its_spin_eV": 0.29}, "structure": {"cell": {"a": 8.845, "b": 7.796, "c": 10.399, "beta": 103.75}, "sites": [["N", "2a", 0, 0.0941, 0], ["N", "2a", 0.1946, 0.2425, 0.9236], ["N", "2a", 0.5784, 0.1162, 0.4353], ["H", "2a", -0.0513, 0.3961, 0.13], ["H", "2a", 0.078, 0.4527, 0.7262], ["H", "2a", 0.0416, 0.0303, 0.1971], ["H", "2a", 0.1501, 0.2564, 0.383], ["H", "2a", 0.3265, 0.2505, 0.6088], ["H", "2a", 0.3995, 0.2983, 0.0609], ["H", "2a", 0.4346, 0.4245, 0.8375], ["H", "2a", 0.538, 0.0824, 0.2338], ["H", "2a", 0.594, 0.4441, 0.4108], ["H", "2a", 0.6048, 0.1638, 0.6349], ["H", "2a", 0.5873, 0.4583, 0.7545], ["H", "2a", 0.7667, 0.1847, 0.1897], ["H", "2a", 0.8738, 0.2502, 0.3249], ["H", "2a", 0.883, 0.4567, 0.7364], ["H", "2a", 0.9763, 0.1766, 0.8077], ["Cu", "2a", 0.7923, 0.0204, 0.4575], ["C", "2a", 0.0543, 0.1723, 0.9056], ["C", "2a", 0.0894, 0.0928, 0.1229], ["C", "2a", 0.2349, 0.17, 0.1528], ["C", "2a", 0.2843, 0.2414, 0.0465], ["C", "2a", 0.2703, 0.2156, 0.3971], ["C", "2a", 0.3306, 0.1702, 0.2891], ["C", "2a", 0.3684, 0.2133, 0.523], ["C", "2a", 0.4859, 0.1207, 0.3137], ["C", "2a", 0.5227, 0.1639, 0.5389], ["C", "2a", 0.5603, 0.4416, 0.8507], ["C", "2a", 0.6418, 0.2883, 0.9245], ["C", "2a", 0.9216, 0.3475, 0.5566], ["C", "2a", 0.9587, 0.474, 0.6689], ["O", "2a", 0.6439, 0.2701, 0.0442], ["O", "2a", 0.7021, 0.1822, 0.8571], ["O", "2a", 0.8367, 0.1458, 0.2722], ["O", "2a", 0.8728, 0.2005, 0.5852], ["O", "2a", 0.9411, 0.3891, 0.4459]], "relaxed_in": "r²SCAN+rVV10", "starting_structure": "a measured one from the Crystallography Open Database"}, "ground_state": {"method": "r²SCAN+rVV10", "program": "dft", "energy_above_hull_meV_per_atom": 196, "magnetic_order": "antiferromagnetic", "kind_of_order_is_decided_in_this_method": false}, "notes_on_the_results": {"notes": ["Electrons, whose edge lies at the zone-boundary point k = (0.5, 0, 0): 25.4 mₑ at 3° from [101], 380 at 7° from [10−1] and 530 along b, with a harmonic mean of 68. Their density-of-states mass, with all bands and valleys, is 15.1 mₑ. At the edge's own wavevector, the next band of its spin lies 0.61 eV higher. Among the states within 0.1 eV of the edge, that vertical distance falls to about 0.56 eV.", "Holes, whose edge lies at the zone-boundary point k = (0, 0.5, 0): 29.1 mₑ at 22° from the normal to the bc plane, 88 at 13° from [10−1] and 340 along b, with a harmonic mean of 62. Their density-of-states mass, with all bands and valleys, is 13.4 mₑ. At the edge's own wavevector, the next band of its spin lies 0.36 eV lower. Among the states within 0.1 eV of the edge, that vertical distance falls to about 0.29 eV.", "HSE06 puts the conduction bottom at zone-boundary point k = (0, 0, 0.5), so the electrons' masses may differ from these.", "The gap of these bands, 1.83 eV, is well under HSE06's, 3.96, but HSE06 can overstate the gaps of such compounds, so either may be the nearer.", "The remaining notes are on the crystal's structure and ground state.", "Its volume ends 6% smaller than in the measured structure from which it began. The calculation leaves out thermal and zero-point expansion.", "The magnetic order is undecided, since the lowest states are too close to rank with confidence.", "The gap depends on the order: in r²SCAN+rVV10 and on the same k-points, another state, with a net moment of 1.0 μB per formula unit, has a gap that is 0.06 eV narrower."], "on_the_method": {"known_error": "We have no test on magnets or on bands as narrow as its electrons' and holes', whose masses depend strongly on the functional, and whose real carriers often hop as small polarons."}}, "run_times": {"this_property": ["r²SCAN+rVV10 single point with band energies, 4 runs (74 atoms, 60 k-points, spin-polarised): from 2.5 min (bands at 42 k-points) to 11 min (bands at 320 k-points) on 16 vCPUs (AMD EPYC), summing to 28 min.", "BoltzTraP2, band interpolation and Boltzmann transport (74 atoms, 6 bands, 42 irreducible k-points): 2 s on 4 vCPUs (Intel Xeon).", "Together these used 7.4 vCPU-hours."]}}